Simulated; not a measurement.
{"material": "amorphous In₅₇Ga₂₄Sn₁₉ oxide", "family": "amorphous oxide semiconductors", "design": {"base": "In", "second": "Sn", "second_percent": 19, "third": "Ga", "third_percent": 24, "fourth": null, "fourth_percent": 0}, "nominal_atomic_percent": {"Ga": 9.25, "In": 21.97, "O": 61.46, "Sn": 7.32}, "method": "The learned potential PET-MAD-S 1.6 cooled 6 melts of about 98 atoms (starting temperature 3400 to 4400 K) at 75 to 240 K/ps, with its pressure corrected to DFT's, to 45% of their starting temperature, and then to 300 K in a few ps. r²SCAN+rVV10 then relaxed each glass's atoms and volume at 0 K. Springs kept the hot anions from pairing. So fast a quench leaves more disorder than a real glass has, and the composition may really crystallise or unmix. VASP then calculated the cells in r²SCAN+rVV10 at one k-point, without spin. A cell counts as relaxed if no force is over 0.15 eV/Å. A learned potential proposes how the ions follow a strain or a field, and directions in which it slides are pinned. That can leave one cell's modulus a fifth too high. The moduli are Voigt's averages, an upper bound. Neighbours are counted within 1.32 times the cation's usual distance to its three nearest anions, and their means are over the cations. The mean bond length averages each kind of bond's median. The formation energy is from the elements' crystals and molecules, whose runs had their own cutoff and k-meshes, with no correction. The electrons' responses are plain r²SCAN's. ε∞ is from our DFT code, by perturbation theory on a 3×3×3 mesh, with the cells as VASP had relaxed them. The ions' part of κ is VASP's, with Born charges from a finite field at one k-point. The spectrum is VASP's, of independent electrons on a 3×3×3 mesh, with the empty bands raised by HSE06's shift. Tauc's line is fitted where α is 30,000 to 200,000 per cm, and no gap is given where it ends well below the cells' lowest transitions. The index is at 633 nm, from our DFT code's ε∞, with that spectrum's dispersion.", "check_against_measurements": {"summary": "Against measurements on dense films and bulk glasses of oxides and oxynitrides, this method's mean error, and its root-mean-square error in a change, were: density 1% low and 5% (45 cases); Young's modulus 18% low and 21% (29 cases); index 1% high and 3% (34 cases); dielectric constant κ 3% low and 37% (76 cases); Tauc gap 13% low and 23% (31 cases, and 1 with no value). Over amorphous materials of all sorts, they were 1% high and 2% for 50 bond lengths, and 1% high and 13% for 53 coordination numbers. No formation energy or thermal conductivity was compared. Those cases had ε∞ from VASP's finite field at one k-point, so the index and κ with our DFT code's ε∞ haven't been compared with measurements.", "properties": {"density": {"bar": "met", "least_change_taken_as_resolved": "12%"}, "Young's modulus": {"bar": "missed, with an error in a change of 21% (23% among films), against a bar of 11% and 64% for predicting no change", "least_change_taken_as_resolved": "26%"}, "refractive index": {"bar": "missed, with an error in a change of 4.1% among films, against a bar of 3.5% and 19% for predicting no change", "least_change_taken_as_resolved": "7%"}, "dielectric constant κ": {"bar": "missed, with an error in a change of 37% (45% among films), against a bar of 15% and 90% for predicting no change", "least_change_taken_as_resolved": "57%"}, "mean bond length": {"bar": "missed, with an error in a change of 2.7% among films, against a bar of 2% and 22% for predicting no change", "least_change_taken_as_resolved": "4%"}, "mean coordination number": {"bar": "missed, with an error in a change of 13% (15% among films), against a bar of 10% and 69% for predicting no change", "least_change_taken_as_resolved": "17%"}}}, "density_g_per_cm3": {"mean": 6.521, "standard_error": 0.05, "cells": 6}, "youngs_modulus_gpa": {"mean": 119.973, "standard_error": 2.456, "cells": 6}, "refractive_index": {"mean": 2.135, "standard_error": 0.013, "cells": 4}, "static_dielectric_constant": {"mean": 15.44, "standard_error": 0.975, "cells": 4}, "mean_coordination": {"mean": 5.493, "standard_error": 0.023, "cells": 6}, "mean_bond_length_angstrom": {"mean": 2.088, "standard_error": 0.005, "cells": 6}, "formation_energy_ev_per_atom": {"mean": -1.833, "standard_error": 0.002, "cells": 6}, "reuss_lower_bound_on_youngs_modulus_gpa": 110.136, "neighbours": {"Ga": {"O": {"number": 4.782, "median_distance_angstrom": 1.907}}, "In": {"O": {"number": 5.682, "median_distance_angstrom": 2.161}}, "O": {"Ga": {"number": 0.727, "median_distance_angstrom": 1.907}, "In": {"number": 2.025, "median_distance_angstrom": 2.161}, "Sn": {"number": 0.693, "median_distance_angstrom": 2.064}}, "Sn": {"O": {"number": 5.837, "median_distance_angstrom": 2.064}}}, "notes_on_the_results": {"remarks": ["1 of the 6 melts showed Bragg peaks at first, and ended amorphous only when cooled again, faster.", "HSE06's highest filled and lowest empty levels at Γ, which may be a defect's, lie 2.05, 2.27, 2.27, 2.47 eV apart in the cells. It puts the six levels on each side of the gap 1.10 eV further apart, on average, than r²SCAN does.", "No Tauc gap is given, since the fitted line ends below the cells' lowest transitions.", "The cells' own indices are 2.159, 2.150, 2.101, 2.132, and those cells' mean density is 6.573 g/cm³."]}, "run_times": ["r²SCAN response to a field in our DFT code, 4 runs (96 to 101 atoms): 26 to 31 s each on one H100."]}